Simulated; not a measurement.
{"formula": "K2CaPu3O12", "space_group": "C2/m", "property": "magnetic ground state among collinear orders", "method": {"name": "r²SCAN", "program": "dft", "known_error": "On compounds of Ce, Yb and the actinides in our tests, it told rightly whether a magnet has a net moment or is an antiferromagnet in 29 of 41, and gave moments to 30 of 43 that have no magnetic order."}, "notes": ["The moments are spins alone, and a site's is that within a sphere whose radius is about 0.4 of its atom's shortest bond.", "A label such as Pu2 counts that element's sites, in the structure's order.", "The values with spin–orbit coupling rest on a further run, with no atom moved and the spins started along c. All the others leave it out. A small change in an actinide's spin doesn't show that the coupling matters little.", "A partly filled 5f shell has several states in r²SCAN, and a calculation can end in one that is up to 0.1 eV per atom above the lowest, with another gap and another ranking of the magnetic orders. An order of the 5f electrons can distort a crystal far more here than it really does: in our tests it strained a cubic one by 3.5%.", "The moments on plutonium are the spins alone, without the orbital moment, which opposes the spin and is usually as large or larger. The real moments on plutonium, and their order, may be quite different, or they may vanish.", "r²SCAN puts the filled 5f levels of plutonium too high and the empty ones too low, so the real gap may be much wider than r²SCAN's, as it was by 1.5 to 2 eV in our tests of three dioxides.", "With spin–orbit coupling a gap in r²SCAN is usually too narrow, so it needn't be nearer the real one than the gap without."], "caution": "Some of these results are doubtful; see the notes after them.", "values": {"magnetic_order": "ferromagnetic", "kind_of_order_is_decided_in_this_method": false, "net_moment_μB_per_formula_unit": 4.0, "magnetisation_T": 0.16, "site_moments_μB": {"Pu2": 1.07, "Pu1": 1.6, "O2": -0.09, "O3": -0.09, "O1": -0.09, "O4": -0.05}, "with_spin_orbit": {"sizes_of_spin_moments_μB": {"Pu": {"from": 1.0, "to": 1.46}}, "net_spin_moment_μB_per_formula_unit": 3.77}, "without_it_on_the_same_k_points": {"sizes_of_spin_moments_μB": {"Pu": {"from": 1.07, "to": 1.6}}, "net_spin_moment_μB_per_formula_unit": 4.0}, "list_of_orders": [{"order": "spins opposed in none of the Pu1–Pu2 pairs at 3.90 Å, none of the Pu2–Pu2 pairs at 3.92 Å and all at 5.82 Å", "energy_meV_per_magnetic_atom": -0.3}, {"order": "parallel spins", "energy_meV_per_magnetic_atom": 0}, {"order": "spins opposed in half of the Pu1–Pu2 pairs at 3.90 Å, all of the Pu2–Pu2 pairs at 3.92 Å and all at 5.82 Å", "energy_meV_per_magnetic_atom": 5.9}, {"order": "spins opposed in all of the Pu1–Pu2 pairs at 3.90 Å, none of the Pu2–Pu2 pairs at 3.92 Å and none at 5.82 Å", "energy_meV_per_magnetic_atom": 18.8}]}, "structure": {"cell": {"a": 11.644, "b": 7.833, "c": 7.179, "beta": 118.51}, "sites": [["K", "4i", 0.4095, 0, 0.6918], ["Ca", "2a", 0, 0, 0], ["Pu", "2c", 0, 0, 0.5], ["Pu", "4e", 0.25, 0.25, 0], ["O", "4i", 0.1576, 0, 0.5228], ["O", "4i", 0.3241, 0, 0.0073], ["O", "8j", 0.0624, 0.1828, 0.7723], ["O", "8j", 0.1967, 0.1854, 0.1904]], "relaxed_in": "r²SCAN", "starting_structure": "a calculated one from the Alexandria database"}, "ground_state": {"method": "r²SCAN", "program": "dft", "energy_above_hull_meV_per_atom": 36}, "notes_on_the_results": {"notes": ["By their coarse meshes of k-points, the list's energies can be several meV off.", "The crystal's relaxation began in space group R-3m with 18 atoms in the primitive cell, and didn't keep that symmetry.", "The magnetic order is undecided, since the lowest states are too close to rank with confidence. One of them has opposed spins and no net moment, and the values are for another.", "No state is clearly lower than this one, of those found from 17 collinear starts. The list's distances and energies, per Pu, are from rougher runs with fewer k-points, on one structure close to the final one. With the two compared states relaxed and with the full k-points, the best other state lies 0.3 meV per Pu lower. That is so slight that parallel spins are shown by convention. With the full k-points, and relaxed, the order that promised the most (at −0.3 in the rougher runs) lies 0.3 meV per Pu below this state. The list leaves out further states, from +7.0 up.", "The states in the list of orders may have different fillings of the f orbitals, and much of their differences in energy may not be a coupling of the spins.", "Parallel spins gain 374 meV per Pu by a distortion that changes the crystal's symmetry, to which an opposed order led, and the comparison allows for that. Much of that gain may come from another filling of the f orbitals, and not from the atoms' moves."]}}